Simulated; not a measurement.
{"formula": "VF4", "space_group": "C2/m", "property": "band gap", "method": {"name": "HSE06, without phonons or spin–orbit coupling", "program": "dft", "known_error": "In our tests on 44 magnetic insulators of 3d metals, HSE06 missed the measured gap, mostly an edge of absorption, by 0.7 eV on average, and was usually too wide."}, "notes": ["The least direct gap is taken within one spin.", "HSE06's band edges were sought on its k-mesh, at points where the ground state's bands lie at or near their edges, and where its own levels pointed to a narrower gap. So a place that symmetry doesn't fix is usually taken from those bands, and is only rough.", "Excitations within a partly filled d shell can absorb light far below this gap.", "Coordinates of k are in the reciprocal axes of the conventional cell.", "The remaining notes are on the crystal's structure and ground state.", "r²SCAN+U+rVV10 can choose the wrong magnetic order, or give one to a crystal that really has none.", "A U can give moments to a compound with one d electron that really has none, as it does the metal SrVO₃, and VO₂, whose ions really pair."], "caution": "The crystal's structure or ground state is in some doubt; see the notes after the results.", "values": {"band_gap_eV": 4.07, "gap_type": "indirect", "valence_top_at": "near k = (0.52, 0.19, −0.52)", "conduction_bottom_at": "zone-boundary point k = (0.5, 0.5, −0.5)", "least_direct_gap_eV": 4.17, "least_direct_gap_at": "near k = (0.52, 0.19, −0.52)", "sizes_of_the_largest_moments_within_atomic_spheres_μB": {"V": 0.76}}, "structure": {"cell": {"a": 9.806, "b": 3.018, "c": 4.617, "beta": 116.52}, "sites": [["V", "2a", 0, 0, 0], ["F", "4i", 0.1173, 0, 0.4125], ["F", "4i", 0.3882, 0, 0.051]], "relaxed_in": "r²SCAN+U+rVV10 (U = 1 eV on V)", "starting_structure": "a calculated one from the Materials Project"}, "ground_state": {"method": "r²SCAN+U+rVV10", "program": "dft", "energy_above_hull_meV_per_atom": 52, "band_gap_eV": 2.21, "magnetic_order": "ferromagnetic", "kind_of_order_is_decided_in_this_method": false}, "notes_on_the_results": {"notes": ["Both edges belong to the majority spin.", "The remaining notes are on the crystal's structure and ground state.", "The crystal's relaxation began in space group Pc with 10 atoms in the primitive cell, and ended within 0.03 Å of the higher symmetry of space group C2/m.", "The crystal lies 52 meV per atom above another structure of this formula, a measured one (COD 1539645) in space group P2_1/c.", "The magnetic order is undecided, since the lowest states are too close to rank with confidence."]}, "run_times": {"this_property": ["HSE06 single point with band energies (5 atoms, 135 k-points, bands at 8 k-points, spin-polarised): 9 s on 16 vCPUs (AMD EPYC)."]}}